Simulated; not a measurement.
{"formula": "Ti2VZnC", "space_group": "P4/mmm", "property": "magnetic ordering temperature, exchange couplings and magnons", "method": {"name": "r²SCAN linear response, with a classical Monte Carlo", "program": "The DFT code and UppASD 6.0.2"}, "notes": ["The spins are turned slightly, with all the electrons free to relax, and the energy is mapped on E = −Σ J e·e over pairs of unit vectors, so a positive J favours parallel spins.", "The model leaves out anisotropy, which can hold a collinear order against a small gain.", "The Curie–Weiss temperature is much rougher than an ordering temperature, and can have the wrong sign where couplings compete.", "A coupling's neighbours are the number of such pairs that an atom of its first site has, on average.", "The remaining notes are on the crystal's structure and ground state.", "r²SCAN can give a metal moments that are too large, or that the real one lacks, and can choose the wrong order."], "caution": "Some of these results are doubtful; see the notes after them.", "structure": {"cell": {"a": 4.157, "c": 3.975}, "sites": [["Ti", "2e", 0, 0.5, 0.5], ["V", "1a", 0, 0, 0], ["Zn", "1c", 0.5, 0.5, 0], ["C", "1b", 0, 0, 0.5]], "relaxed_in": "r²SCAN", "starting_structure": "a calculated one from the Alexandria database"}, "values": {"neel_temperature_K": null, "mean_field_temperature_K": null, "curie_weiss_temperature_K": 169, "model_keeps_the_order": false, "magnon_bandwidth_meV": null, "mean_spins_with_what_they_induce_μB": {"V": 1.48}, "chief_couplings": [{"pair": "V–V", "distance_Å": 3.98, "neighbours": 2, "spins": "opposed", "J_meV": 0.13}, {"pair": "V–V", "distance_Å": 4.16, "neighbours": 3, "spins": "parallel", "J_meV": 13.0}, {"pair": "V–V", "distance_Å": 4.16, "neighbours": 1, "spins": "opposed", "J_meV": 4.5}, {"pair": "V–V", "distance_Å": 5.75, "neighbours": 2, "spins": "parallel", "J_meV": 9.5}, {"pair": "V–V", "distance_Å": 5.75, "neighbours": 2, "spins": "opposed", "J_meV": -3.2}, {"pair": "V–V", "distance_Å": 5.75, "neighbours": 4, "spins": "opposed", "J_meV": 2.7}, {"pair": "V–V", "distance_Å": 5.88, "neighbours": 4, "spins": "half opposed", "J_meV": -6.2}, {"pair": "V–V", "distance_Å": 7.1, "neighbours": 4, "spins": "parallel", "J_meV": -0.49}, {"pair": "V–V", "distance_Å": 7.1, "neighbours": 4, "spins": "opposed", "J_meV": -0.23}, {"pair": "V–V", "distance_Å": 7.95, "neighbours": 2, "spins": "parallel", "J_meV": 6.8}, {"pair": "V–V", "distance_Å": 8.97, "neighbours": 4, "spins": "parallel", "J_meV": -0.8}, {"pair": "V–V", "distance_Å": 8.97, "neighbours": 4, "spins": "half opposed", "J_meV": 0.0}, {"pair": "V–V", "distance_Å": 9.22, "neighbours": 8, "spins": "half opposed", "J_meV": -0.7}]}, "ground_state": {"method": "r²SCAN", "program": "dft", "energy_above_hull_meV_per_atom": 65, "magnetic_order": "antiferromagnetic"}, "notes_on_the_results": {"notes": ["With all its spins parallel, the crystal lies 5.6 meV per spin above this order in r²SCAN, which is far more than in the model. So its spins don't follow the model, and none of these values can be relied on.", "In this calculation it is a metal.", "All of one atom's couplings add up to: V +63.4 meV. In such a sum each counts as positive where it favours this order. The model fades them out between 12 and 24 Å, and each sum is of the faded ones, though the chief couplings are given whole. Pairs that the crystal's symmetry relates have different couplings in this order, which no Heisenberg model on a rigid lattice would give. One cause may be that the order strains the cell, so that the pairs' lengths differ from those listed by up to 0.02 Å. The couplings are therefore averaged, and then add up to: V +22.4 meV. In the model, parallel spins lie 11 meV per spin below this order, with the structure held.", "Cooled in UppASD, the model ends in a spiral or canted state, 13 meV per spin below this order. That gain is 52.9% of the cooled state's energy. In that state the V–V pairs at 4.16 Å that are parallel in this order have a mean cosine of +0.27, and the V–V pairs at 5.75 Å that are opposed in this order have a mean cosine of +0.26. That is for the averaged couplings. With those that were calculated, a small turn lowers this order's energy.", "In a classical Monte Carlo (UppASD) the cooled state orders at 108 K, against 184 K in mean field. Since that state isn't the collinear order that was calculated, neither of its temperatures is given as a value. Couplings from small turns may not hold so far from the calculated order, so they suggest only that turning some spins would lower it.", "The response is on a k-mesh of 324 points, with a smearing of 0.1 eV.", "A metal's distant couplings converge slowly. In our test on 142 metals of up to 16 atoms, by the force theorem, a k-mesh 1.5 times as fine, with the couplings faded out by 36 Å, changed the mean-field temperature by a median 1%. It changed those stiffnesses and magnon speeds that we would give as values by a median 3%, and one in ten by over 14%, and it reversed the order's stability against small turns in 9 of the metals.", "The remaining notes are on the crystal's structure and ground state.", "In its magnetic order, a distortion shifts atoms by up to 0.01 Å, which is averaged out in the structure that is given."]}, "run_times": {"this_property": ["r²SCAN single point (20 atoms, 60 k-points, spin-polarised, light settings): 33 s on 4 vCPUs (Intel Xeon).", "r²SCAN single point with exchange couplings (20 atoms, 324 k-points, spin-polarised): 19 min on 16 vCPUs (Intel Xeon).", "UppASD, classical Heisenberg Monte Carlo temperature scan with the model's ground state (4 spins and 1,712 couplings per cell, supercells of some thousands of spins): 11 min on 2 vCPUs (AMD EPYC).", "Together these used 5.5 vCPU-hours."]}}